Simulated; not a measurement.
{"formula": "SiC", "space_group": "F-43m", "property": "a dopant's or impurity's charge states, levels and formation energy", "of": {"defect": "Bi on C's site"}, "series": ["Guests on C's site in SiC (F-43m)", "Bi on C's site in different crystals"], "results": {"r²SCAN": {"method": {"name": "r²SCAN supercell at one k-point, searched from several starting structures in PBEsol, corrected for its size, and set against HSE06's band edges, with the energies of the states that are stable or nearly so from a larger supercell of 144 atoms", "program": "VASP 6.6.1 for the supercells and the alignment of the band edges, and our DFT code for the host's permittivities, gap in HSE06 and competing phases, with our own scripts for the search, the relaxations and the size correction", "known_error": "As it's run here, 16 levels of single donors were 0.12 eV from measured ones on average, or 39% of their mean depth. It gave no value for 4 more, which may be the harder ones. The tests of the method as it's run here weren't blind: the calculation, and our rules for which values count, were refined after results on those cases had been seen, though nothing was fitted to them. With earlier builds and no larger supercell, a blind test missed our pass mark on 20 donors, whose depths were 0.15 eV from measured ones on average (75% of the mean depth). Formation energies were checked only for 8 interstitial 3d metals in Si, and were 0.43 eV (16%) from measured ones on average, and mostly too low.", "formation_energies": "They are VASP's, all lowered by 0.27 eV, which is our DFT code's difference from it on single points at a charge of +1, each with its own elements. That is because VASP's PAW files here are lighter."}, "values": {"host_band_gap_in_HSE06_eV": 2.23, "stable_charges": [2, 1, 0], "further_charges_may_be_stable": true, "transition_levels": [{"charges": "+2/+1", "above_valence_band_eV": 0.34, "below_conduction_band_eV": 1.89}, {"charges": "+1/0", "rests_on": "a hydrogen-like model with r²SCAN's band mass", "above_valence_band_eV": 2.19, "below_conduction_band_eV": 0.04, "kind": "shallow donor"}], "formation_energy_with_fermi_level_at_valence_band_top_eV": {"+4": 6.96, "+3": 6.44, "+2": 6.35, "+1": 6.69, "0": 8.87}, "formation_energy_with_fermi_level_in_mid_gap_eV": 7.8, "growth_for_these_energies": {"favours_the_defect": "most", "chemical_potentials_from_elements_at_0_K_eV": {"Bi": 0.0, "C": -0.59}, "in_equilibrium_with": ["elemental Bi", "elemental Si"]}, "unpaired_electrons": {"+2": 1, "+1": 0}, "capture_of_a_carrier": {"charge_before": 2, "captures": "electron", "zero_phonon_line_eV": 1.89, "relaxation_energy_eV": 0.3, "mean_phonon_energy_meV": 84, "huang_rhys_factor": 3.5, "classical_barrier_to_nonradiative_capture_eV": 2.12, "emission_peak_if_radiative_eV": 1.59, "emission_width_at_300_K_eV": 0.39}}, "bader_charges": {"method": "Bader's partition of r²SCAN's density in our DFT code, on VASP's structures and spins, in units of e. They are usually much smaller than formal charges.", "by_the_cell's_charge": {"+2": {"guest": -1.12, "atom_that_it_replaces": -2.89, "nearest_neighbours": [{"element": "Si", "count": 4, "mean_charge": 2.69, "in_the_perfect_crystal": 2.89}]}, "+1": {"guest": -1.5, "atom_that_it_replaces": -2.89, "nearest_neighbours": [{"element": "Si", "count": 4, "mean_charge": 2.7, "in_the_perfect_crystal": 2.89}]}}}, "second_code": {"method": "Our DFT code repeated the stable states in r²SCAN as single points on VASP's structures and spins, with its own PAW files and its own energies of the elements. It then searched each for a lower electronic state, with the spin free and the atoms held. The structures, the band edges, any change in a larger supercell and any hydrogen-like estimate are taken from the first calculation, so those aren't checked.", "levels_above_valence_band": {"(+2/+1)": {"VASP_eV": 0.34, "dft_eV": 0.31, "difference_as_percent_of_the_gap": -1.5}}, "formation_energy_from_the_elements_in_mid_gap": {"VASP_eV": 8.66, "dft_eV": 8.39, "difference_as_percent": -3.1}, "search_by_charge": {"+2": "It found no state more than 0.05 eV lower.", "+1": "It found no state more than 0.05 eV lower."}}, "g0w0": {"method": "Our DFT code ran G₀W₀ from r²SCAN, without spin–orbit coupling, on the host's own cell, with a k-mesh of 6×6×6, and on the defect's closed shells, with the supercell's 72 sites and one k-point. A closed shell's quasiparticle gives the level with the atoms held, and our own code corrects that for the cell's size, taking its charge as a point. VASP's energy of the relaxation that follows is added where an electron leaves, and subtracted where one arrives. A level that takes several electrons at once is the mean of its steps. These levels weren't converged in the cell's size or checked against measurements, and a d or f level can depend strongly on the functional from which G₀W₀ starts.", "host's_gap_eV": 2.59, "levels": {"(+2/+1)": {"r²SCAN's_level_as_percent_of_HSE06's_gap": 15, "G₀W₀'s_level_above_its_valence_band_eV": 0.11, "as_percent_of_its_gap": 4, "steps": [{"from_charge": 1, "to_charge": 2, "G₀W₀'s_level_with_the_atoms_held_eV": -0.1, "r²SCAN's_relaxation_energy_eV": 0.26, "change_in_a_larger_supercell_eV": -0.05}]}}}}, "HSE06": {"method": {"name": "HSE06 supercell at one k-point, with the atoms relaxed from where r²SCAN left them after a search in PBEsol, and corrected for its size, with r²SCAN's changes of energy in a larger supercell of 144 atoms", "program": "Our DFT code, after the semilocal runs in VASP 6.6.1, with our own scripts for the search, the relaxations and the size correction", "known_error": "As it's run here, 19 levels of single donors were 0.10 eV from measured ones on average, or 32% of their mean depth. It gave no value for 1 more, which may be the harder ones. The tests of the method as it's run here weren't blind: the calculation, and our rules for which values count, were refined after results on those cases had been seen, though nothing was fitted to them. With an earlier build of VASP, no larger supercell and the atoms held, a blind test missed our pass mark on 20 donors, whose depths were 0.13 eV from measured ones on average (59% of the mean depth)."}, "values": {"host_band_gap_eV": 2.23, "stable_charges": [2, 1, 0], "further_charges_may_be_stable": true, "transition_levels": [{"charges": "+2/+1", "above_valence_band_eV": 0.06, "below_conduction_band_eV": 2.16}, {"charges": "+1/0", "rests_on": "a hydrogen-like model with r²SCAN's band mass", "above_valence_band_eV": 2.19, "below_conduction_band_eV": 0.04, "kind": "shallow donor"}]}}, "DD-RSH-CAM": {"method": {"name": "DD-RSH-CAM supercell at one k-point, with the atoms relaxed from where r²SCAN left them after a search in PBEsol, and corrected for its size, with r²SCAN's changes of energy in a larger supercell of 144 atoms", "program": "Our DFT code, after the semilocal runs in VASP 6.6.1, with our own scripts for the search, the relaxations and the size correction", "known_error": "As it's run here, 20 levels of single donors were 0.15 eV from measured ones on average, or 50% of their mean depth, and mostly too deep. The tests of the method as it's run here weren't blind: the calculation, and our rules for which values count, were refined after results on those cases had been seen, though nothing was fitted to them. With an earlier build of VASP, no larger supercell and the atoms held, a blind test missed our pass mark on 17 donors, whose depths were 0.19 eV from measured ones on average (79% of the mean depth)."}, "values": {"stable_charges": null, "transition_levels": null}}}, "agreement": "The functionals r²SCAN and HSE06 agree that this defect can turn positive (a donor level), and that it is stable at a charge of +2, +1 and 0. A level counts here however deep it is, and needn't dope the crystal. Further charges may be stable in each. The defect has no settled list of charges in DD-RSH-CAM. Of the levels that can be compared, (+2/+1) differs most: r²SCAN and HSE06 put it 15% and 3% of the way up their gaps, and differ by 12% of the gap. Levels that aren't settled in DD-RSH-CAM are left out of this comparison, and may differ more. These results aren't independent: the hybrids start from r²SCAN's structures and spins, or from each other's, and try no other charge, and r²SCAN takes HSE06's band edges.", "formation_energy_from_the_elements_in_mid_gap": {"about": "The guest comes from its element at 0 K, and any atom that it replaces returns to its own, so no compound limits their chemical potentials. The Fermi level is in the middle of HSE06's gap, and each method has its own lowest charge there. The elements have r²SCAN's structures and magnetic orders in each method, but for weak moments and moves worth under 0.05 eV, and any change that r²SCAN found in a larger supercell is added in each. Unless it's noted otherwise, the r²SCAN and rev-vdW-DF2 values are VASP's, shifted by our DFT code's difference from it on single points in r²SCAN. The HSE06 value comes from the same code and supercells as its levels, with no dispersion forces. The rev-vdW-DF2 value comes from single points in VASP on r²SCAN's structures and spins, at each charge within 0.5 eV of the lowest in r²SCAN. HSE06's and rev-vdW-DF2's formation energies haven't been checked against measurements. The shift of VASP's values is 0.27 eV downwards.", "r²SCAN": {"program": "VASP, shifted towards our DFT code", "charge": 1, "energy_eV": 8.39}, "HSE06": {"program": "our DFT code", "charge": 1, "energy_eV": 8.06, "by_charge_with_fermi_level_at_valence_band_top_eV": {"+2": 6.88, "+1": 6.94}}, "rev-vdW-DF2": {"program": "VASP, shifted towards our DFT code", "charge": 1, "energy_eV": 8.16}, "agreement": {"on_the_sign": "they agree", "spread_eV": 0.33, "spread_as_percent_of_the_mean_size": 4}}, "explaining_quantities": {"about": "These are for the first supercell, and the charges that came out stable, except those whose energy is only an estimate. Each functional relaxes from the last one's structure, and stops once it's predicted to gain under 8 meV more (16 in r²SCAN, after its first step), so distances may be a few hundredths of an Å off its own minimum, or still the last one's. One k-point can split bonds that should be equal, by as much as 6% for a soft centre in a narrow gap, and so a splitting of that size doesn't show a real distortion. A guest's move off its site may be false too. Orbitals are Kohn–Sham ones at the supercell's one k-point, which misses the band edges, and count from that functional's own valence-band top with no correction for the cell's charge, so they aren't transition levels. The nearest atoms needn't all be bonded.", "host_band_edges_on_r²SCAN's_structure_with_the_mean_potentials_aligned": {"r²SCAN": {"valence_band_top_eV": 0.0, "conduction_band_bottom_eV": 1.72}, "HSE06": {"valence_band_top_eV": -0.49, "conduction_band_bottom_eV": 1.74}}, "host_static_permittivity_in_r²SCAN_principal_values": [9.9, 9.9, 9.9], "r²SCAN": {"moments_and_shares": "within VASP's atomic spheres", "nearest_atoms_of_the_replaced_atom_Å": {"Si": [1.89, 1.89, 1.89, 1.89]}, "by_charge": {"+2": {"nearest_atoms_Å": {"Si": [2.35, 2.36, 2.36, 2.41]}, "guest_off_its_site_Å": 0.03, "largest_move_of_a_host_atom_Å": 0.49, "the_cell's_moment_μB": 1, "moment_on_the_guest_μB": 0.29, "highest_filled_orbital": {"eV": 0.14, "percent_on_the_guest": 34}, "lowest_empty_orbital": {"eV": 0.56, "percent_on_the_guest": 38}}, "+1": {"nearest_atoms_Å": {"Si": [2.35, 2.35, 2.35, 2.35]}, "guest_off_its_site_Å": 0.0, "largest_move_of_a_host_atom_Å": 0.47, "the_cell's_moment_μB": 0, "highest_filled_orbital": {"eV": 0.27, "percent_on_the_guest": 33}, "lowest_empty_orbital": {"eV": 2.06, "percent_on_the_guest": 10}}}}, "HSE06": {"moments_and_shares": "Hirshfeld's and Voronoi's, in our DFT code", "nearest_atoms_of_the_replaced_atom_Å": {"Si": [1.89, 1.89, 1.89, 1.89]}, "by_charge": {"+2": {"nearest_atoms_Å": {"Si": [2.35, 2.36, 2.36, 2.43]}, "guest_off_its_site_Å": 0.04, "largest_move_of_a_host_atom_Å": 0.5, "the_cell's_moment_μB": 1, "moment_on_the_guest_μB": 0.24, "highest_filled_orbital": {"eV": 0.17, "percent_on_the_guest": 15}, "lowest_empty_orbital": {"eV": 1.04, "percent_on_the_guest": 22}}, "+1": {"nearest_atoms_Å": {"Si": [2.34, 2.34, 2.34, 2.34]}, "guest_off_its_site_Å": 0.0, "largest_move_of_a_host_atom_Å": 0.46, "the_cell's_moment_μB": 0, "highest_filled_orbital": {"eV": 0.26, "percent_on_the_guest": 16}, "lowest_empty_orbital": {"eV": 2.61, "percent_on_the_guest": 2}}}}, "DD-RSH-CAM": {"moments_and_shares": "Hirshfeld's and Voronoi's, in our DFT code", "nearest_atoms_of_the_replaced_atom_Å": {"Si": [1.89, 1.89, 1.89, 1.89]}, "by_charge": {"+2": {"is_settled": false, "nearest_atoms_Å": {"Si": [2.36, 2.36, 2.36, 2.43]}, "guest_off_its_site_Å": 0.04, "largest_move_of_a_host_atom_Å": 0.5, "the_cell's_moment_μB": 1, "moment_on_the_guest_μB": 0.24, "highest_filled_orbital": {"eV": 0.19, "percent_on_the_guest": 16}, "lowest_empty_orbital": {"eV": 1.36, "percent_on_the_guest": 21}}, "+1": {"is_settled": false, "no_atom_moved_in_this_functional": true, "nearest_atoms_Å": {"Si": [2.35, 2.35, 2.35, 2.35]}, "guest_off_its_site_Å": 0.0, "largest_move_of_a_host_atom_Å": 0.47, "the_cell's_moment_μB": 0, "highest_filled_orbital": {"eV": 0.29, "percent_on_the_guest": 17}, "lowest_empty_orbital": {"eV": 2.84, "percent_on_the_guest": 2}}, "0": {"is_settled": false, "nearest_atoms_Å": {"Si": [2.36, 2.36, 2.36, 2.36]}, "guest_off_its_site_Å": 0.02, "largest_move_of_a_host_atom_Å": 0.49, "the_cell's_moment_μB": 1, "moment_on_the_guest_μB": 0.02, "highest_filled_orbital": {"eV": 2.11, "percent_on_the_guest": 3}, "lowest_empty_orbital": {"eV": 2.92, "percent_on_the_guest": 2}}}}}, "structure": {"host": {"relaxed_in": "r²SCAN", "relaxed_by": "our DFT code", "cell": {"a": 4.357}, "sites": [["Si", "4a", 0, 0, 0], ["C", "4c", 0.25, 0.25, 0.25]], "starting_structure": "a measured one from the Crystallography Open Database"}, "defect_in_r²SCAN": {"supercell_vectors_Å": [[0.0, -4.357, 8.713], [8.713, 0.0, 4.357], [-4.357, 8.713, 0.0]], "the_16_nearest_atoms_from_the_guest_by_charge_Å": {"+2": [["Si", -1.41, 1.34, 1.33], ["Si", 1.33, 1.34, -1.42], ["Si", 1.34, -1.41, 1.34], ["Si", -1.4, -1.38, -1.39], ["C", -0.01, 2.22, 2.2], ["C", 2.23, 2.21, -0.03], ["C", 2.23, -0.02, 2.22], ["C", -0.02, -2.25, -2.23], ["C", -2.25, -2.23, -0.01], ["C", -2.27, -0.01, 2.24], ["C", -2.26, 0.0, -2.25], ["C", 2.24, -0.02, -2.28], ["C", -0.02, -2.28, 2.25], ["C", -2.28, 2.25, -0.03], ["C", 2.24, -2.29, -0.02], ["C", -0.02, 2.24, -2.29]], "+1": [["Si", -1.36, -1.35, -1.36], ["Si", -1.35, 1.37, 1.35], ["Si", 1.36, -1.36, 1.36], ["Si", 1.35, 1.36, -1.36], ["C", 2.24, 0.0, -2.26], ["C", -2.24, 0.01, 2.26], ["C", -2.26, -2.24, 0.0], ["C", -0.01, -2.26, -2.25], ["C", 0.01, 2.26, 2.24], ["C", 2.26, 2.25, -0.01], ["C", 0.0, -2.25, 2.26], ["C", 2.26, 0.0, 2.25], ["C", 2.25, -2.26, 0.0], ["C", -2.25, 2.27, 0.0], ["C", -2.26, 0.0, -2.26], ["C", 0.0, 2.26, -2.27]]}}}, "notes": {"on all the methods": ["Charges from +5 to −1 were calculated, in a supercell of 72 atoms whose images lie 9.7 Å apart. There, at one mean-value k-point, away from Γ, VASP relaxed 40 defect structures with PBEsol, and then, with r²SCAN, the best at each charge that the defect held. A relaxation stops, often at its first step in the second functional, once it is predicted to gain under 4 meV more in the first or 8 meV in the second (16 after its first step), and that gain is counted. One that runs out of steps may have up to 50 meV left. The size correction (after Kumagai and Oba) uses a static permittivity of 9.9. Of the structures in PBEsol, 16 began from random distortions, at charges of +3, +2, +1 and 0. Where PBEsol left other forms near the best there, the lowest few were relaxed in r²SCAN too. That stage found no clearly lower state that is counted. Its best at +5 was so far from stable in PBEsol that it was taken no further.", "Every value leaves out spin–orbit coupling, which in r²SCAN hardly changes the host's gap.", "The host was relaxed with its symmetry kept. On a coarser k-mesh that both codes took, VASP's gap with the supercell's PAW files differs from our DFT code's in HSE06 by +0.004 eV (+0.2%), and in DD-RSH-CAM by +0.025 eV (+1.0%).", "DD-RSH-CAM's share of exact exchange comes from the electronic permittivity in r²SCAN, and wasn't made self-consistent. Fitted to the screening in the random-phase approximation on r²SCAN's bands, its inverse range is 1.45 Å⁻¹.", "The search can still miss a lower structure. In 91 settled defects of a random sample, twelve further random starting structures at each charge that they held lowered the least energy at some Fermi level by over 0.1 eV in 11, in r²SCAN's first supercell. The median of those falls was 0.4 eV (17% of the gap), and the largest 1.9 eV. Counting unstable charges too, 27 of 424 states fell by over 0.1 eV. This record's values include no such further random structures.", "To scale any error here, 0.1 eV is 4.5% of this crystal's gap in HSE06. The tests and other runs of ours that the methods' notes cite mostly used earlier builds of the programs."], "on r²SCAN": ["Aligned by the mean electrostatic potential, HSE06's valence-band top lies 0.49 eV below r²SCAN's, and its conduction-band bottom 0.01 eV above r²SCAN's, whose gap is 1.72 eV with the supercell's settings. Unless it is said below, a deep level stays put while those edges move, so its depth changes by that edge's shift.", "With r²SCAN, VASP also relaxed the states that are stable or nearly so in a larger supercell, of 144 atoms whose images lie 12.7 Å apart, and corrected them likewise. That changed their energies by −0.06 eV at +3, −0.10 eV at +2, −0.15 eV at +1 and −0.14 eV at 0. The results include those changes, while the structures and the relaxation that follows a capture are the first cell's. Any other charge takes the change of the nearest one that was repeated. Counting from the valence-band top, the first cell alone gave (+2/+1) at 0.39 eV; (+1/0) shallow, about 0.041 eV from the conduction-band bottom by a hydrogen-like model. A still larger cell might move the formation energy by up to as much again, either way.", "The level (+1/0) is shallow: no deeper state of its electron was found by a search that began in PBEsol, and a hydrogen-like model with a calculated band mass of 0.29 free-electron masses binds it by roughly 0.041 eV.", "At a charge of +1, it has 4 Si at 2.35 Å, where C had 4 Si at 1.89 Å. At a charge of +2, with one unpaired electron and 39% of the atoms' spin on one Bi, it has 4 Si at 2.35 to 2.41 Å, where C had 4 Si at 1.89 Å.", "At a charge of +2 the defect can capture an electron from the conduction-band bottom, which frees 1.89 eV. The atoms then move, by 0.8 amu^½ Å in mass-weighted distance, and give 0.30 eV to phonons, so the emission peaks at 1.59 eV. Of that relaxation, 0.09 eV is the correction for the cell's size, mostly for the ions' polarisation beyond it. The motion and its forces are only those within the cell. By the forces that set off that motion, the phonons' mean energy is 84 meV, and so the Huang–Rhys factor is 3.5. That makes the band 0.37 eV wide at half its height in the cold, and 0.39 eV at 300 K. The two states' parabolas cross 2.1 eV up, which is the classical barrier to capture without light. Any error in HSE06's gap passes into these energies. Stiff modes rule the phonons' mean energy, so the Huang–Rhys factor is a lower bound. In our tests of an earlier version of this method in GaN, emission peaks were 0.15 to 0.9 eV too low, or 4 to 26% of its gap.", "Spin–orbit coupling is left out, and could move a level in the 6p shell of Bi by half an eV or more, though hardly one in its 6s shell. At a charge of −1 the extra electrons spread widely from each of the search's usual starting structures that settled in PBEsol, whose conduction band lies too low. So three distorted starting structures were relaxed again at a k-point where that band lies 0.87 eV higher. None gave a settled structure with those electrons localised in the gap. A DX centre isn't ruled out.", "With the Fermi level at the valence-band top, the formation energy is 11.68 eV at a charge of −1. By these runs that charge is never stable, and in a larger cell the defect may not keep it.", "The supercell's shape and volume were held, and the strain around this Bi reaches its images, so the formation energies may be too high or too low.", "At a charge of +4 and +3, where it isn't stable, the last carriers may be the band's own, which only so small a cell holds near the defect. The size correction reaches 4.2 eV in the first supercell, so the energy at a charge of +4 and +3 is less sure. The level (+2/+1) lies inside r²SCAN's own valence band, and would leave the gap if it moved with that edge to HSE06's.", "The chemical potentials rest on energies at 0 K in r²SCAN, by our DFT code, of the elements, the host and any competing phases, each relaxed within its symmetry and searched for lower magnetic states in small cells. Those phases were picked from lists of known and predicted crystals by earlier calculations and learned potentials' estimates, so one may have been missed. Unmeasured cells that seem to be only the host with a little of the guest weren't counted.", "Only the nearest neighbours are listed, so longer bonds may be left out."], "on HSE06": ["Our DFT code then relaxed the perfect cell and seven of the defect's structures in HSE06, on the same lattice. The perfect cell's atoms hardly moved. The valence-band top is the perfect cell's highest level, moved by HSE06's step from its k-point to the true top, and the gap of 2.2 eV is HSE06's by our DFT code.", "At each structure's end our DFT code searched for a lower electronic state, with the net spin free. The atoms were held in that search, so it can miss a state that is lower only once they have moved. For the states that count it found none more than 0.03 eV lower.", "With r²SCAN, VASP also relaxed the states that are stable or nearly so in a larger supercell, of 144 atoms whose images lie 12.7 Å apart, and corrected them likewise. That changed their energies by −0.06 eV at +3, −0.10 eV at +2, −0.15 eV at +1 and −0.14 eV at 0. HSE06 wasn't run in that cell, and its energies at those charges are given the same changes. Any other charge takes the change of the nearest one that was repeated.", "As the Fermi level rises through the gap, the defect's charge goes from +2 to +1, then 0. (+2/+1) lies 0.06 eV above the valence-band top and 2.16 eV below the conduction-band bottom. (+1/0) is shallow: no deeper state of its electron was found, and a hydrogen-like model with a calculated band mass of 0.29 free-electron masses binds it by roughly 0.041 eV. No negative state was found to be stable in the gap (though the crossing (+1/−1) lies only 0.20 eV inside the conduction band).", "Counting from the valence-band top, the study from r²SCAN's energies, in the same gap, has (+2/+1) at 0.34 eV; (+1/0) shallow, about 0.041 eV from the conduction-band bottom by a hydrogen-like model.", "At a charge of +1, it has 4 Si at 2.34 Å, where C had 4 Si at 1.89 Å. At a charge of +2, with one unpaired electron and 35% of the atoms' spin on one Bi and one Si, it has 4 Si at 2.35 to 2.43 Å, where C had 4 Si at 1.89 Å.", "The defect's own relaxation in HSE06 gained 0.02 eV at +4, 0.02 eV at +3, 0.00 eV at +2, 0.00 eV at +1, 0.01 eV at 0 and 0.01 eV at −1.", "Spin–orbit coupling is left out, and could move a level in the 6p shell of Bi by half an eV or more, though hardly one in its 6s shell. That near the valence-band top, and at so high a charge, (+2/+1) may not lie in the gap at all, given the error of the correction for the cell's size. At a charge of −1 the extra electrons spread widely from each of the search's usual starting structures that settled in PBEsol, whose conduction band lies too low. So three distorted starting structures were relaxed again at a k-point where that band lies 0.87 eV higher. None gave a settled structure with those electrons localised in the gap. A DX centre isn't ruled out.", "A shallow level's depth isn't the hybrid's own, since the model takes the mass and permittivity that the study in r²SCAN used.", "Only the nearest neighbours are listed, so longer bonds may be left out."], "on DD-RSH-CAM": ["Our DFT code then relaxed the perfect cell and seven of the defect's structures in DD-RSH-CAM, on the same lattice. The perfect cell's atoms hardly moved. The valence-band top is the perfect cell's highest level, moved by DD-RSH-CAM's step from its k-point to the true top, and the gap of 2.4 eV is DD-RSH-CAM's by our DFT code. DD-RSH-CAM's share of exact exchange falls from 100% at short range to 15% at long range, which is the inverse of the crystal's electronic permittivity, and is half way between at 0.3 Å.", "At each structure's end our DFT code searched for a lower electronic state, with the net spin free. The atoms were held in that search, so it can miss a state that is lower only once they have moved. For the states that count it found none more than 0.03 eV lower.", "With r²SCAN, VASP also relaxed the states that are stable or nearly so in a larger supercell, of 144 atoms whose images lie 12.7 Å apart, and corrected them likewise. That changed their energies by −0.06 eV at +3, −0.10 eV at +2, −0.15 eV at +1 and −0.14 eV at 0. DD-RSH-CAM wasn't run in that cell, and its energies at those charges are given the same changes. Any other charge takes the change of the nearest one that was repeated.", "Its levels in DD-RSH-CAM aren't settled, since at a charge of 0 a carrier has a wide orbital, which in so small a cell gains up to 0.3 eV too much by exchange with itself.", "Counting from the valence-band top, the study from r²SCAN's energies, in HSE06's gap of 2.2 eV, has (+2/+1) at 0.34 eV; (+1/0) shallow, about 0.041 eV from the conduction-band bottom by a hydrogen-like model. That puts (+2/+1) 1.89 eV below HSE06's conduction-band bottom.", "These further numbers aren't settled. By DD-RSH-CAM's own states, at +4, +3, +2, +1, 0 and −1, (+2/+1) lies 0.23 eV above the valence-band top, and (+1/0) lies 0.13 eV below the conduction-band bottom. The energy of so spread an electron depends on the cell. At its one k-point, the perfect crystal's lowest empty level lies 0.74 eV above the conduction-band bottom, and the electron gains up to 0.31 eV by exchange with itself."]}, "run_times": ["HSE06 single point, with a search for lower states, in our DFT code (72 atoms): 85 s on 8 vCPUs (AMD EPYC).", "HSE06 relaxation, with a search for lower states, in our DFT code (72 atoms): 34 s on 8 vCPUs (AMD EPYC).", "HSE06 band edges of the host in our DFT code (2 atoms): 5 s on 16 vCPUs (AMD EPYC).", "HSE06 relaxation, with a search for lower states, in our DFT code, 7 runs (72 atoms): 11 to 20 s each on one H200.", "DD-RSH-CAM single point, with a search for lower states, in our DFT code (72 atoms): 107 s on 8 vCPUs (AMD EPYC).", "DD-RSH-CAM relaxation, with a search for lower states, in our DFT code (72 atoms): 48 s on 8 vCPUs (AMD EPYC).", "DD-RSH-CAM band edges of the host in our DFT code (2 atoms): 7 s on 16 vCPUs (AMD EPYC).", "DD-RSH-CAM relaxation, with a search for lower states, in our DFT code, 7 runs (72 atoms): 17 to 39 s each on one H200.", "HSE06 single point of a reference in our DFT code, 2 runs (2 to 4 atoms): 16 to 22 s each on 8 vCPUs (AMD EPYC).", "r²SCAN single point, with a search for lower states, in our DFT code, 3 runs (72 atoms): 36 to 74 s each on 8 vCPUs (AMD EPYC, Intel Xeon).", "r²SCAN single point of a reference in our DFT code, 2 runs (2 to 4 atoms): 3 to 4 s each on 8 vCPUs (AMD EPYC).", "G₀W₀ of the host in our DFT code (2 atoms): 5 s on 16 vCPUs (AMD EPYC).", "G₀W₀ of a doped supercell in our DFT code (72 atoms): 88 s on 16 vCPUs (Intel Xeon)."]}